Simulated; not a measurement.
{"step": "CH2CNH* → CH2CN* + H*", "face": "δ-Ni₂Si(100)", "about": "Part of a network of reactions for the thermal atomic layer deposition of Ni2Si on itself. The slab was cut from the crystal at rev-vdW-DF2's lattice (a = 5.016, b = 3.715, c = 7.040 Å), and is 6.9 Å thick, with its lowest 44% of atoms held and Ni outermost. In rev-vdW-DF2 it had the lowest surface energy, by only 1 to 3%, of 57 endings of 9 low-index faces that aren't polar, each in its smallest cell, at chemical potentials midway between those of the film's equilibria with its two neighbouring solids. In rev-vdW-DF2's tests of this slab with Cl, CO and an adatom, a finer k-mesh than the energies' moved an energy of adsorption by up to 0.007 eV (0.5%), a wider cell (where the site was the same) by 0.009 eV (0.7%), and more held layers by 0.07 eV (5.0%), where the percentages are of those energies' mean size. The film is taken to be this form of the crystal, though it may grow in another, or be amorphous.", "method": "Plane-wave PAW DFT in our DFT code. rev-vdW-DF2 made the structures and vibrations, from starts that learned potentials proposed, and r²SCAN+rVV10, optB88-vdW and RPBE are single points on those structures. optB88-vdW is close kin to rev-vdW-DF2, so their agreement shows little, and RPBE has no dispersion, so it binds large fragments too weakly. A star marks what is adsorbed. Each fragment is alone in its cell on a clean face, where a film that grows is crowded and rough. Energies are electronic, with no zero-point energy unless they say so. The slab is Ni48Si24, with its lowest 32 atoms held, in a cell of 1.05 nm² by 22.5 Å, with a dipole correction. Its k-mesh is 2×2 shifted for structures and 3×3 for energies, which are extrapolated from a Gaussian smearing of 0.2 eV. Each energy had a search for lower electronic states. rev-vdW-DF2's also tested for a magnet, and the other methods have spin only where it found one. Wavenumbers are with the slab held still, so by the reduced mass the stretch of a bond to one of its atoms is too low, by up to about half where that atom is much the lighter. Reactants and products are each at their lowest found, and apart, from runs that aren't among those timed here. Free molecules and solids were relaxed in rev-vdW-DF2 too, in cells and meshes of their own, and each method has one cutoff for them and the slab. Atoms count as bonded within 1.22 times the sum of their covalent radii plus 0.1 Å, and hollows of different stacking aren't told apart.", "search": "The learned potential PET-MAD began 18 scans and 40 guesses with the bonds half made, and refined the lowest, which it also tried at 24 other places. Another learned potential climbed from 32 copies of the lowest tops. DFT tried 4 of the lowest paths, and a lower one may exist. Moves between sites and conformers are taken to be faster than the step. One calculator jumped between all these structures, which is the likely cause of any warning on its trajectory's energy.", "known_errors": ["Against 15 barriers of small molecules on Ru, Rh, Ir and NiAl, derived from measurements (three are those of functionals that match molecular beams, one of them RPBE), the mean absolute error was 0.41 eV (46% of the mean size) in rev-vdW-DF2, 0.50 (55%) in r²SCAN+rVV10, 0.35 (39%) in optB88-vdW and 0.16 (18%) in RPBE. On average rev-vdW-DF2 put the 7 from the gas 0.56 eV (77%) too low, the 5 splittings on the surface 0.29 eV (31%) too low and the 3 recombinations 0.28 eV (22%) too high. In rev-vdW-DF2, 29 differences between them of over 0.2 eV (0.87 on average) were 58% off, and 86% had the right sign. So rev-vdW-DF2 missed our pass mark (0.2 eV and 25%, with differences under 50% off and 85% right in sign). RPBE met it. Trends between faces are barely tested. No measured case had a halogen, a precursor or a large ligand, or was on Mo or a silicide.", "A random 162 steps were searched again on PET-MAD alone, about three times as hard and from another seed. In rev-vdW-DF2 its top was over 0.1 eV lower (about 14% of a typical barrier) in 24, and that much higher in 11. Only 10 of the lower ones were converged saddles that lead to the products, and those were at most 0.5 eV lower.", "As a test of the program alone, VASP made r²SCAN+rVV10 single points on the same structures for 1099 steps of smaller fragments without spin. Its barriers differed from our DFT code's by a mean 0.004 eV (0.6% of their mean size), and by at most 0.03."], "outcome": "The top is a saddle that was converged on DFT's forces, with a negative curvature along its mode. DFT relaxations from its two sides gave the structures before and after it. Those could stop at 0.05 eV/Å, so either may be a shelf and no true minimum.", "top_above_the_reactants_eV": {"rev-vdW-DF2": 1.16, "r²SCAN+rVV10": 1.19, "optB88-vdW": 1.14, "RPBE": 1.06, "range": "0.13 eV, 11% of their mean size (0.05 eV without RPBE)"}, "top_above_the_free_molecule_eV": {"rev-vdW-DF2": -0.89, "r²SCAN+rVV10": -1.1, "optB88-vdW": -0.81, "RPBE": -0.16, "range": "0.94 eV, 127% of their mean size (0.29 eV without RPBE)", "signs": "agree"}, "reaction_energy_eV": {"rev-vdW-DF2": 0.06, "r²SCAN+rVV10": 0.03, "optB88-vdW": 0.0, "RPBE": -0.03, "range": "0.09 eV, of values near zero (0.06 eV without RPBE)", "signs": "too near zero to tell"}, "rates": {"about": "By transition-state theory, at kT/h over the highest in free energy of the top and the two sides, with no tunnelling, diffusion or count of equivalent paths. Where two fragments meet, a constant is per site, and is to be multiplied by both coverages. The adsorbate's atoms vibrate harmonically on a rigid slab, with imaginary modes and those under 50 cm⁻¹ raised to that, which understates the entropy of what is loosely bound.", "°C": [200, 300, 400], "forward": {"rev-vdW-DF2_zero_point_change_to_the_top_eV": -0.21, "rev-vdW-DF2_prefactor_over_the_top_at_300_°C_per_s": "5.3e+13", "log10_rate_constant_per_s": {"rev-vdW-DF2": [3.5, 5.4, 6.7], "r²SCAN+rVV10": [3.2, 5.1, 6.5], "optB88-vdW": [3.7, 5.5, 6.9], "RPBE": [4.5, 6.2, 7.4], "range": [1.3, 1.1, 0.9], "range_without_RPBE": [0.5, 0.4, 0.4]}}, "backward": {"rev-vdW-DF2_zero_point_change_to_the_top_eV": -0.07, "rev-vdW-DF2_prefactor_over_the_top_at_300_°C_per_s": "1.6e+13", "log10_rate_constant_per_s": {"rev-vdW-DF2": [2.1, 4.1, 5.5], "r²SCAN+rVV10": [1.5, 3.6, 5.1], "optB88-vdW": [1.8, 3.8, 5.3], "RPBE": [2.2, 4.2, 5.6], "range": [0.7, 0.6, 0.5], "range_without_RPBE": [0.6, 0.5, 0.4]}}, "from_the_gas": {"about": "Of an ideal gas that is trapped at every collision, and then either leaves or takes this step, on 15 sites a nm².", "collisions_per_site_and_s_at_10_Pa": [13000.0, 11000.0, 11000.0], "log10_chance_per_collision": {"rev-vdW-DF2": [0.0, 0.0, 0.0], "r²SCAN+rVV10": [0.0, 0.0, 0.0], "optB88-vdW": [0.0, 0.0, 0.0], "RPBE": [-1.3, -1.6, -1.9], "range": [1.3, 1.6, 1.9], "range_without_RPBE": [0.0, 0.0, 0.0]}}}, "in_rev-vdW-DF2": {"apart": {"CH2CNH*": "C to 1 Ni (×2); N to 1 Ni", "CH2CN*": "C to 1 Ni; N to 1 Ni", "H*": "H to 2 Ni"}, "along_the_path": {"before": {"eV_against_the_top_on_the_structures_mesh": -0.35, "parting_N5–H6_Å": 1.03, "bonded": "C to 1 Ni (×2)"}, "top": {"eV_against_the_top_on_the_structures_mesh": 0.0, "parting_N5–H6_Å": 1.29, "bonded": "C to 1 Ni; N to 1 Ni; H to 1 Ni"}, "after": {"eV_against_the_top_on_the_structures_mesh": -1.02, "parting_N5–H6_Å": 2.52, "bonded": "C to 1 Ni; N to 1 Ni; H to 2 Ni"}}, "at_the_top": {"bonds_to_the_slab_Å": {"C1–Ni(s)": [2.05], "N5–Ni(s)": [2.24], "H6–Ni(s)": [1.7]}, "own_bonds_Å": {"C1–H2": 1.1, "C1–H3": 1.1, "C1–C4": 1.38, "C4–N5": 1.2, "N5–H6": 1.29}, "bader_charge_e": -0.16, "bader_charges_e": {"C1": -0.05, "H2": 0.08, "H3": 0.08, "C4": 0.74, "N5": -1.2, "H6": 0.19}, "work_function_eV": {"clean": 4.95, "with_it": 4.69}, "d_band_centre_of_the_bonded_atoms_when_clean_eV": -1.33, "largest_move_of_a_slab_atom_Å": 0.34, "wavenumbers_cm-1": "927i 77 89 128 201 336 378 478 557 739 839 1012 1020 1164 1362 1990 2991 3057", "structure_Å": "C1 0.00 0.00 2.09; H2 0.96 0.06 2.61; H3 -0.60 -0.87 2.39; C4 -0.69 1.20 2.09; N5 -1.27 2.25 2.05; H6 -1.08 3.03 1.05; Ni(s) 0.34 -0.16 0.08; Ni(s) -2.26 2.32 0.04"}}, "notes": ["No barrier was sought between the gas and its adsorbed state."], "run_times": ["a search for a fragment's poses with the learned potential PET-MAD (78 atoms): 441 s on 16 vCPUs (AMD EPYC).", "a search for a step's saddles with the learned potential PET-MAD (78 atoms): 1,068 s on 16 vCPUs (Intel Xeon).", "rev-vdW-DF2 search for a saddle and its ends in our DFT code, with the learned potential PET-MAD choosing the steps, 2 runs (78 atoms): 397 to 2,210 s each on 16 vCPUs (AMD EPYC, Intel Xeon).", "rev-vdW-DF2 relaxation of a slab in our DFT code (72 atoms): 23 s on 16 vCPUs (AMD EPYC).", "rev-vdW-DF2 single point on a slab in our DFT code, with a search for lower electronic states, 3 runs (72 to 78 atoms): 21 to 286 s each on 16 vCPUs (AMD EPYC).", "r²SCAN+rVV10 single point on a slab in our DFT code, with a search for lower electronic states, 2 runs (72 to 78 atoms): 89 to 139 s each on 16 vCPUs (AMD EPYC).", "optB88-vdW single point on a slab in our DFT code, with a search for lower electronic states, 2 runs (72 to 78 atoms): 32 to 75 s each on 16 vCPUs (AMD EPYC, Intel Xeon).", "RPBE single point on a slab in our DFT code, with a search for lower electronic states, 2 runs (72 to 78 atoms): 26 to 106 s each on 16 vCPUs (AMD EPYC, Intel Xeon).", "searches for saddles and their ends with a learned potential, and not DFT (78 atoms): 6 s on one shared H100.", "rev-vdW-DF2 force constants of an adsorbate by finite differences in our DFT code (78 atoms): 451 s on 16 vCPUs (AMD EPYC)."]}